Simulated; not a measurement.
{"formula": "V5Cr4Ni", "space_group": "P4/mmm", "property": "magnetic ground state among collinear orders", "method": {"name": "r²SCAN", "program": "dft", "known_error": "On metals of V to Ni other than oxides and halides in our tests, it told rightly whether a magnet has a net moment or is an antiferromagnet in 82 of 96, made strong magnets' net moments 14% too large on average, and gave moments to 13 of 22 that have no magnetic order. Its competing phases and elements may have used any of our builds. Put on one zero, their energies agreed within 0.13 meV per atom in nine of ten, but about one magnetic run in fifty ended in another state."}, "notes": ["The moments are spins alone, and a site's is that within a sphere whose radius is about 0.4 of its atom's shortest bond.", "A label such as V1 counts that element's sites, in the structure's order.", "Moments that are too large can reverse the polarisation's sign, as they do in iron.", "r²SCAN puts the magnetic metals Cr, Fe and Co too low in energy beside many of their compounds, so one that has been made can seem unstable, most of all where that element is among its competing phases.", "In our tests r²SCAN made most magnetic metals' net moments too large, a few by over half. A weak moment can be several times too large, and even a large one may not be real."], "caution": "Some of these results are doubtful; see the notes after them.", "values": {"magnetic_order": "ferrimagnetic", "kind_of_order_is_decided_in_this_method": true, "net_moment_μB_per_formula_unit": 0.58, "magnetisation_T": 0.053, "site_moments_μB": {"V1": -1.02, "V2": -1.03, "V3": -1.06, "Cr1": 1.71, "Cr2": 1.54, "Ni": -0.39}, "spin_polarisation_at_fermi_level_percent": -64, "list_of_orders": [{"order": "the ground state's order (spins opposed in all of the Cr2–V3 pairs at 2.51 Å, all of the Cr1–V2 pairs at 2.55 Å, all of the Cr1–V1 pairs at 2.55 Å, none of the V3–V3 pairs at 2.88 Å, none of the Cr1–Cr2 pairs at 2.94 Å and none of the V3–V3 pairs at 2.95 Å)", "energy_meV_per_magnetic_atom": 0}, {"order": "spins opposed in all of the Cr2–V3 pairs at 2.51 Å, all of the Cr1–V2 pairs at 2.55 Å, all of the Cr1–V1 pairs at 2.55 Å, all of the V3–V3 pairs at 2.88 Å, none of the Cr1–Cr2 pairs at 2.94 Å and none of the V3–V3 pairs at 2.95 Å", "energy_meV_per_magnetic_atom": 16.1}, {"order": "spins opposed in all of the Cr2–V3 pairs at 2.51 Å, all of the Cr1–V2 pairs at 2.55 Å, none of the Cr1–Cr2 pairs at 2.94 Å and none of the V3–V3 pairs at 2.95 Å (1.0 μB on only 3/5 of the V and 0.9 to 1.5 μB on Cr)", "energy_meV_per_magnetic_atom": 25}]}, "structure": {"cell": {"a": 2.948, "c": 14.497}, "sites": [["V", "1a", 0, 0, 0], ["V", "2g", 0, 0, 0.2026], ["V", "2g", 0, 0, 0.4006], ["Cr", "2h", 0.5, 0.5, 0.1013], ["Cr", "2h", 0.5, 0.5, 0.3043], ["Ni", "1d", 0.5, 0.5, 0.5]], "relaxed_in": "r²SCAN", "starting_structure": "a calculated one from the Alexandria database"}, "ground_state": {"method": "r²SCAN", "program": "dft", "energy_above_hull_meV_per_atom": 55}, "notes_on_the_results": {"notes": ["By their coarse meshes of k-points, the list's energies can be several meV off.", "The polarisation is averaged over about 0.1 eV, and is negative since it favours the minority spin.", "Spins are opposed in all of the Cr2–V3 pairs at 2.51 Å and in all of the Cr1–V2 pairs at 2.55 Å.", "This is the lowest state found from 77 collinear starts. The list's distances and energies, per V or Cr atom, are from rougher runs with fewer k-points, on the structure relaxed from parallel spins. Some spins of a parallel start turned over by themselves, so there is no relaxed parallel state to compare with. The list leaves out further states, from +26 up."]}}